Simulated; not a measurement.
{"formula": "NaCo2Mo2O10H3", "space_group": "C2/m", "property": "surface energy and band edges", "of": {"face": "(0 0 1)", "termination": "O, with half a plane of Na at 0.13 Å and Mo at 1.59 Å beneath it as cut"}, "method": {"name": "r²SCAN+U (U = 2.3 eV on Co and 2.7 eV on Mo) on a slab", "program": "dft", "known_error": "Magnets with a gap are untested, and on ten faces of other crystals ionisation energies were on average 0.8 eV too low in r²SCAN and 0.4 eV off in HSE06, and up to 1.7 and 1.1 too low. No slab in those tests had a U."}, "notes": ["The slab was started in the crystal's magnetic order, and no other was tried at the face.", "The band edges are the crystal's own, and leave out the face's states in the gap.", "The moments are sizes, for each element's outermost atoms, however deep those lie. Each is within a sphere whose radius is about 0.4 of its atom's shortest bond, so a change in that bond at the face changes the value by that alone.", "The cut isn't flat, but goes round some atoms.", "The cut breaks 10.2 Na–O (2.44 to 2.49 Å) bonds per nm², besides 6.8 H···O (1.78 Å) hydrogen bonds, for the two new faces together.", "In the slab's middle, the orbitals that have a U started from the crystal's own filling. Near its faces they went on from a thinner slab's, which had started from that too. The free atoms were slightly shaken. The outer ions' other fillings weren't searched, and one may lie lower.", "The slab is bare and stoichiometric. A learned potential (PET-OMat) chose its cut and starting positions, from which r²SCAN+U relaxed it, with its middle held. A reconstruction may have been missed.", "The remaining notes are on the crystal's structure and ground state.", "In our tests on oxides, the gap in r²SCAN with a U missed measured ones by 0.5 eV on average, and was about as often too wide as too narrow.", "r²SCAN+U can choose the wrong magnetic order, or give one to a crystal that really has none."], "structure": {"cell": {"a": 9.272, "b": 6.355, "c": 7.626, "beta": 115.71}, "sites": [["Na", "2a", 0, 0, 0], ["Co", "4f", 0.25, 0.25, 0.5], ["Mo", "4i", 0.4192, 0, 0.212], ["O", "4i", 0.1453, 0, 0.5812], ["O", "4i", 0.2617, 0, 0.9812], ["O", "4i", 0.3307, 0, 0.3832], ["O", "8j", 0.0398, 0.2742, 0.2409], ["H", "2c", 0, 0, 0.5], ["H", "4i", 0.178, 0, 0.7217]], "relaxed_in": "r²SCAN+U (U = 2.3 eV on Co and 2.7 eV on Mo)", "starting_structure": "a calculated one from the Open Quantum Materials Database", "slab": {"atoms": 108, "thickness_A": 20.6, "surface_cell": {"a": 6.35, "b": 9.27, "gamma": 90.0}}}, "values": {"surface_energy_J_per_m2": 0.37, "ionisation_energy_eV": 6.8, "electron_affinity_eV": 3.6, "gap_at_face_eV": 2.97, "filled_surface_states_above_valence_top_eV": 0.23, "tensile_surface_stress_averaged_over_directions_N_per_m": -0.5, "outer_atoms_move_out_from_slab_middle_A": {"O": -0.01}, "moment_within_spheres_of_topmost_atoms_μB": {"Co": 2.6}, "their_moment_within_spheres_in_the_crystal_μB": {"Co": 2.62}}, "ground_state": {"method": "r²SCAN+U", "program": "dft", "energy_above_hull_meV_per_atom": 0, "magnetic_order": "antiferromagnetic"}, "notes_on_the_results": {"notes": ["A calculation of the band edges in HSE06 failed."]}, "run_times": {"this_property": ["The learned potential PET-OMat, first guess at the structure, which DFT may not use (36 atoms): 11 s on 4 vCPUs (AMD EPYC).", "The learned potential PET-OMat, screening and relaxations of candidate slabs, 6 runs: from 11 s (at most 96 atoms) to 21 min (at most 200 atoms, 9 faces) on 16 vCPUs, summing to 36 min.", "r²SCAN+U relaxation in a fixed cell, 6 runs (spin-polarised): from 60 s (36 atoms, 30 k-points, 7 steps) to 6.4 min (144 atoms, 6 k-points, cell with vacuum, 8 steps) on 16 vCPUs (AMD EPYC), summing to 20 min.", "r²SCAN+U single point, 11 runs (spin-polarised): from 13 s (36 atoms, 54 k-points) to 18 min (180 atoms, 9 k-points, cell with vacuum) on 16 vCPUs (AMD EPYC), summing to 32 min.", "r²SCAN+U single point with band energies, 4 runs (spin-polarised): from 10 s (36 atoms, 18 k-points, bands at 1 k-point) to 6.2 min (144 atoms, 6 k-points, bands at 17 k-points, cell with vacuum) on 16 vCPUs (AMD EPYC), summing to 13 min.", "HSE06 single point with band energies (36 atoms, 18 k-points, bands at 1 k-point, spin-polarised): 76 s on 16 vCPUs (AMD EPYC).", "HSE06 single point, unfinished (72 atoms, 4 k-points, spin-polarised, cell with vacuum): 20 h on 16 vCPUs (AMD EPYC).", "HSE06 single point, unfinished (108 atoms, 4 k-points, spin-polarised, cell with vacuum): 5.0 h on 32 vCPUs (AMD EPYC).", "r²SCAN+U single point, out of memory (180 atoms, 36 k-points, spin-polarised, cell with vacuum): 99 s on 32 vCPUs (AMD EPYC).", "Together these used 508 vCPU-hours.", "These runs were for 3 cuts of its faces together."]}}